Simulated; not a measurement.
{"formula": "NbCoB2", "space_group": "Pnma", "property": "optical response and colour of a metal", "method": {"name": "r²SCAN", "program": "dft", "known_error": "In our tests on 21 metals, its reflectance near 633 nm missed the measured one by 4 percentage points in the median, but by 19 to 28 in copper, TiN and AuAl₂, and in an earlier test by 38 in VN."}, "notes": ["The spectrum is that of independent particles, without local fields or spin–orbit coupling. The free electrons' damping isn't calculated, but taken as 0.1 eV. The transitions between bands are smeared by 0.1 eV, and their lifetimes, which would smooth peaks and dips, are left out.", "A reflectance is a flat surface's at normal incidence, and the colour is that of its mirror reflection in daylight. They and ε are means over polarisations. The film is free-standing and has that mean ε, and the sunlight is AM1.5G. The sphere is far smaller than the wavelength, and a value for a range is a mean over photon energy.", "These are the figures of the magnetic order that is given, and can change much with that order. The plasma energy and colour can be far off if the moments are false.", "The lowest plasmon is taken as the first energy at which ε₁ rises through zero with an ε₂ under 2, or under 5 if that zero is sharp. The strongest peak of energy loss can lie far higher. Over 8 eV ε₁ often grazes zero, so the plasmon can be many eV wide, and another zero could have counted. Its energy hasn't been tested against measurement.", "The remaining notes are on the crystal's structure and ground state.", "r²SCAN can give a metal moments that are too large, or that the real one lacks, and can choose the wrong order."], "values": {"unscreened_plasma_energy_of_free_electrons_eV": 2.85, "least_unscreened_plasma_energy_over_polarisations_eV": 2.15, "polarisation_of_plasmon_and_onset": "along a", "lowest_plasmon_eV": 23.08, "interband_onset_eV": null, "reflectance_percent": {"450 nm": 47, "550 nm": 52, "633 nm": 53, "650 nm": 53}, "permittivity_at_633_nm": {"ε1": 2.6, "ε2": 22}, "interband_ε2": {"0.5 eV": 66, "0.75 eV": 54, "1 eV": 42, "1.25 eV": 37, "1.5 eV": 27, "2 eV": 21, "3 eV": 16, "5 eV": 12}, "colour_CIELAB": {"L*": 77, "a*": -1, "b*": 4, "C*": 4}, "sunlight_absorbed_by_an_opaque_piece_percent": 43, "daylight_through_a_10_nm_film_percent": 22, "width_of_hyperbolic_range_eV": 0.0, "absorption_of_a_small_sphere_in_water_um2_per_um3": {"400 to 700 nm": 13, "700 to 1350 nm": 4.5}, "mean_interband_ε2_from_800_to_2500_nm": 44}, "structure": {"cell": {"a": 6.061, "b": 3.083, "c": 8.213}, "sites": [["Nb", "4c", 0.1328, 0.25, 0.1323], ["Co", "4c", 0.4956, 0.25, 0.8871], ["B", "4c", 0.168, 0.25, 0.8302], ["B", "4c", 0.2425, 0.25, 0.4226]], "relaxed_in": "r²SCAN", "starting_structure": "a measured one from the Crystallography Open Database"}, "ground_state": {"method": "r²SCAN", "program": "dft", "energy_above_hull_meV_per_atom": 0, "magnetic_order": "antiferromagnetic"}, "notes_on_the_results": {"notes": ["The free electrons' plasma energy is 2.85 eV (3.3 along a, 3.0 along b and 2.2 along c). The plasmon is given for light polarised along a, where the crystal conducts best. That polarisation's ε₁ first rises through zero at 0.54 eV, but with an ε₂ of 62 that is too damped to count as a plasmon. The lowest zero that is sharp, or has little loss, is the plasmon at 23.08 eV.", "For light polarised along a, the ε₂ of the transitions between bands is already over 1 at 0.3 eV, the lowest energy that is looked at, so no onset is given. A clear window, in which it stays under 1 just above the plasmon, is looked for only where the plasmon lies under 5 eV.", "At 633 nm, depending on the polarisation, it reflects 56% along a, 52% along b and 51% along c, a contrast of 5 points.", "The absorption of a small sphere of it in water has no strong, clear peak between 0.5 and 5 eV, but rises to 41 μm² per μm³ by 5 eV. The sphere's plasmon needs ε₁ near −3.5 and a small ε₂.", "From 0.57 eV to 1.55 eV, ε₁ is negative for one polarisation and positive for another, and that is the widest of several such stretches. But to count as hyperbolic it has to be larger in size than ε₂ in both, and no such range is 0.05 eV wide. Within that stretch it comes nearest at 1.12 eV, where ε is 7.9 + 44i along a, −10 + 38i along b and 13 + 38i along c."]}, "run_times": {"this_property": ["r²SCAN single point with independent-particle optics (16 atoms, 528 k-points, 93 empty bands, spin-polarised): 50 min on 16 vCPUs (AMD EPYC)."]}}